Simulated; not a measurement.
{"formula": "K2Li2NpO4", "space_group": "C2/m", "property": "Mössbauer parameters", "of": {"nucleus": "237Np"}, "method": {"name": "r²SCAN", "program": "dft", "known_error": "In our tests its isomer shifts missed 6 measured ones by 6 mm/s on average, of a range of 92."}, "notes": ["The parameters are for atoms at rest. They are calculated with harder PAW data than usual. Velocities are for the γ ray of 59.54 keV. They are calculated without the U, on the structure and in the magnetic order that r²SCAN+U gave. The coupling is eQVzz, for the ground level's tabulated quadrupole moment Q of +3886 mb (Stone, IAEA, INDC(NDS)-0833, 2021).", "The isomer shift is against NpAl₂, from the density at the nucleus by a straight line that is fitted to the measured shifts of 6 sites. So few sites, of which only one is in a metal, make the known error itself unsure. The one of Np(VI) was missed by 16 mm/s when it was left out of the fit. We haven't compared this nucleus's calculated couplings with measured ones.", "Spin–orbit coupling is left out, which can move the gradients at and beside Np. In our tests it moved some heavy elements' by next to nothing, and Bi's in Bi₂Se₃ by over half.", "The gradients are those of the magnetic state, whose order, uneven filling of the orbitals or slight distortion can give a site a gradient or an asymmetry that the structure's symmetry forbids.", "The remaining notes are on the crystal's structure and ground state.", "The ground state's moments on neptunium are the spins alone, without the orbital moments that spin–orbit coupling brings. The real moments on neptunium, and their order, may be quite different, or they may vanish.", "With spin–orbit coupling a gap in r²SCAN+U is usually too narrow, so it needn't be nearer the real one than the gap without.", "r²SCAN+U can choose the wrong magnetic order, or give one to a crystal that really has none."], "caution": "The crystal's structure or ground state is in some doubt; see the notes after the results.", "values": {"sites": {"Np": {"isomer_shift_mm_per_s": -8, "quadrupole_coupling_mm_per_s": null}}}, "structure": {"cell": {"a": 12.417, "b": 3.49, "c": 6.46, "beta": 112.38}, "sites": [["K", "4i", 0.1399, 0, 0.5694], ["Li", "4i", 0.3165, 0, 0.0202], ["Np", "2a", 0, 0, 0], ["O", "4i", 0.1941, 0, 0.1359], ["O", "4i", 0.4828, 0, 0.2153]], "relaxed_in": "r²SCAN+U (U = 1 eV on Np)", "starting_structure": "a calculated one from the Alexandria database"}, "ground_state": {"method": "r²SCAN+U", "program": "dft", "energy_above_hull_meV_per_atom": 27, "magnetic_order": "ferromagnetic", "kind_of_order_is_decided_in_this_method": false}, "notes_on_the_results": {"notes": ["At Np the calculation gives a quadrupole coupling eQVzz of +95.08 mm/s, from Vzz = +48.6 at 65° to its shortest bond (to O) and η = 0.06, with Vzz in 10²¹ V/m².", "No quadrupole coupling is given as a value, since the f shell may be partly filled, and this calculation can't be relied on for which of its orbitals are filled.", "No hyperfine field is given, since at Np it usually comes mostly from the 5f electrons' orbital moment, which needs spin–orbit coupling.", "The remaining notes are on the crystal's structure and ground state.", "The magnetic order is undecided, since the lowest states are too close to rank with confidence.", "The electrons with a U may settle in several states, and this is the lowest that a search found in this cell."]}, "run_times": {"this_property": ["r²SCAN single point (9 atoms, 80 k-points, spin-polarised): 38 s on 4 vCPUs (Intel Xeon).", "r²SCAN single point (9 atoms, 324 k-points, spin-polarised): 23 s on 16 vCPUs (Intel Xeon).", "r²SCAN single point with electric field gradients (9 atoms, 324 k-points, spin-polarised, 800 eV cutoff): 38 s on 16 vCPUs (Intel Xeon).", "Together these used 19 vCPU-minutes."]}}